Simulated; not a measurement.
{"formula": "Cs3Na2I3Br2", "space_group": "I4/mmm", "property": "relaxed structure and formation energy", "method": {"name": "r²SCAN+rVV10", "program": "dft"}, "notes": ["A learned potential took the relaxation's first steps, and DFT finished it. No distortion of lower symmetry was looked for, except any that an order of spins or orbitals brings, so the crystal may be unstable against one.", "The values with spin–orbit coupling rest on a further run, with no atom moved. All the others leave it out.", "The hull is built from a list of measured and predicted phases of these elements, in the same method. Most of those were relaxed by a learned potential and then loosely by DFT, which in a few left the potential's cell as it was.", "A label such as Cs1 counts that element's sites, in the structure's order.", "The formation energy is relative to bcc Cs, bcc Na, solid I₂ and solid Br₂.", "Our list of phases has no other structure of this formula, so none was compared.", "The gap of a halide in r²SCAN+rVV10 is typically 25 to 35% too narrow, by our tests.", "With spin–orbit coupling a gap in r²SCAN+rVV10 is usually too narrow, so it needn't be nearer the real one than the gap without."], "values": {"formation_energy_eV_per_atom": -1.741, "energy_above_hull_meV_per_atom": 61, "cohesive_energy_eV_per_atom": 2.93, "band_gap_eV": 4.17, "gap_is_direct": true, "least_direct_gap_eV": 4.17, "density_g_per_cm3": 3.66, "volume_Å3_per_atom": 44.66, "magnetic_order": "none", "formation_energy_with_spin_orbit_eV_per_atom": -1.732, "band_gap_with_spin_orbit_eV": 3.87, "least_direct_gap_with_spin_orbit_eV": 3.87, "dimensions_of_bonding": 3, "is_polar": false, "nearest_neighbours_Å": {"Na–Br": 2.84, "Na–I": 2.98, "Cs–I": 3.69}, "neighbours": {"Cs1": "6 I (2 at 3.69 and 4 at 3.88 Å) [CsI₆ octahedron]", "Cs2": "5 I (4 at 3.89 and 1 at 4.06 Å), 1 Na at 4.13 Å and 4 Br at 4.34 Å", "Na": "4 Br at 2.84 Å and 1 I at 2.98 Å [NaBr₄I square pyramid]", "I1": "6 Cs (4 at 3.88 and 2 at 4.06 Å)", "I2": "1 Na at 2.98 Å and 5 Cs (1 at 3.69 and 4 at 3.89 Å)", "Br": "4 Na at 2.84 Å and 4 Cs at 4.34 Å"}, "lowest_mixture_of_other_formulas": [{"formula": "CsI", "space_group": "Pm-3m", "share_of_atoms": 0.6, "formation_energy_eV_per_atom": -1.802, "structure_is_from": "the Materials Project"}, {"formula": "NaBr", "space_group": "Fm-3m", "share_of_atoms": 0.4, "formation_energy_eV_per_atom": -1.8, "structure_is_from": "the Materials Project"}], "energy_above_that_mixture_meV_per_atom": 61}, "structure": {"cell": {"a": 5.483, "c": 29.711}, "sites": [["Cs", "2a", 0, 0, 0], ["Cs", "4e", 0, 0, 0.3634], ["Na", "4e", 0, 0, 0.2245], ["I", "2b", 0, 0, 0.5], ["I", "4e", 0, 0, 0.1241], ["Br", "4d", 0, 0.5, 0.25]], "relaxed_in": "r²SCAN+rVV10", "before_relaxation": {"source": "a calculated one from the Alexandria database", "space_group": "I4/mmm", "cell": {"a": 5.59, "c": 30.784}, "sites": [["Cs", "2a", 0, 0, 0], ["Cs", "4e", 0, 0, 0.3641], ["Na", "4e", 0, 0, 0.223], ["I", "2b", 0, 0, 0.5], ["I", "4e", 0, 0, 0.123], ["Br", "4d", 0, 0.5, 0.25]]}}, "notes_on_the_results": {"notes": ["Through its 1 I and 4 Br, Na shares edges with 4 Na, and corners with 4 Na (Na–Br–Na 149°). That count leaves out Cs.", "No moments survive from a start with parallel spins.", "The band gap is direct, at Γ. The valence bands are as high at the zone-boundary point k = (0, 0, 1), to within 0.01 eV. Here k is in the reciprocal axes of the conventional cell."], "on_the_method": {"known_error": "On compounds with a large volume per atom in our tests, it missed measured formation enthalpies by 0.06 eV per atom and volumes by 1.7% on average. Its competing phases and elements may have used any of our builds. Put on one zero, their energies agreed within 0.13 meV per atom in nine of ten, but about one magnetic run in fifty ended in another state."}}, "run_times": {"relaxation_and_ground_state": ["The learned potential PET-MAD, first guess at the structure, which DFT may not use (10 atoms): 18 s on 4 vCPUs (Intel Xeon).", "r²SCAN+rVV10 single point, 2 runs (10 atoms, 25 k-points): 10 s (spin-polarised) and 10 s on 4 vCPUs (Intel Xeon).", "r²SCAN+rVV10 relaxation (10 atoms, 25 k-points, 6 steps): 22 s on 4 vCPUs (Intel Xeon).", "r²SCAN+rVV10 relaxation (10 atoms, 100 k-points, 2 steps): 8 s on 16 vCPUs (Intel Xeon).", "r²SCAN+rVV10 single point with band energies, 2 runs (10 atoms, 25 k-points): 9 s (bands at 6 k-points) and 19 s (bands at 29 k-points) on 4 vCPUs (Intel Xeon).", "r²SCAN+rVV10+SOC single point with band energies, 2 runs (10 atoms, 25 k-points): 6 s (bands at 6 k-points) and 8 s (with a search for the band edges over many further k-points) on 16 vCPUs (Intel Xeon).", "Together these used 12 vCPU-minutes."]}}